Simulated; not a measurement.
{"formula": "LaSc2In3", "space_group": "P4/mmm", "property": "optical response and colour of a metal", "method": {"name": "r²SCAN", "program": "dft", "known_error": "In our tests on 21 metals, its reflectance near 633 nm missed the measured one by 4 percentage points in the median, but by 19 to 28 in copper, TiN and AuAl₂, and in an earlier test by 38 in VN."}, "notes": ["The spectrum is that of independent particles, without local fields or spin–orbit coupling. The free electrons' damping isn't calculated, but taken as 0.1 eV. The transitions between bands are smeared by 0.1 eV, and their lifetimes, which would smooth peaks and dips, are left out.", "A reflectance is a flat surface's at normal incidence, and the colour is that of its mirror reflection in daylight. They and ε are means over polarisations. The film is free-standing and has that mean ε, and the sunlight is AM1.5G. The sphere is far smaller than the wavelength, and a value for a range is a mean over photon energy.", "r²SCAN misplaces the f levels of La, so the transitions from or to them are unreliable.", "The lowest plasmon is taken as the first energy at which ε₁ rises through zero with an ε₂ under 2, or under 5 if that zero is sharp. The strongest peak of energy loss can lie far higher. Over 8 eV ε₁ often grazes zero, so the plasmon can be many eV wide, and another zero could have counted. Its energy hasn't been tested against measurement."], "values": {"unscreened_plasma_energy_of_free_electrons_eV": 2.98, "least_unscreened_plasma_energy_over_polarisations_eV": 1.82, "polarisation_of_plasmon_and_onset": "across c", "lowest_plasmon_eV": 12.14, "interband_onset_eV": null, "reflectance_percent": {"450 nm": 51, "550 nm": 56, "633 nm": 56, "650 nm": 57}, "permittivity_at_633_nm": {"ε1": -2.1, "ε2": 20}, "interband_ε2": {"0.5 eV": 43, "0.75 eV": 47, "1 eV": 49, "1.25 eV": 42, "1.5 eV": 28, "2 eV": 20, "3 eV": 14, "5 eV": 9.4}, "plasmonic_quality_−ε1/ε2_at_633_nm": 0.11, "colour_CIELAB": {"L*": 79, "a*": -2, "b*": 3, "C*": 4}, "sunlight_absorbed_by_an_opaque_piece_percent": 41, "daylight_through_a_10_nm_film_percent": 23, "width_of_hyperbolic_range_eV": 0.0, "absorption_of_a_small_sphere_in_water_um2_per_um3": {"400 to 700 nm": 17, "700 to 1350 nm": 4.4}, "mean_interband_ε2_from_800_to_2500_nm": 43}, "structure": {"cell": {"a": 3.642, "c": 11.304}, "sites": [["La", "1a", 0, 0, 0], ["Sc", "2g", 0, 0, 0.3488], ["In", "1d", 0.5, 0.5, 0.5], ["In", "2h", 0.5, 0.5, 0.1988]], "relaxed_in": "r²SCAN", "starting_structure": "a calculated one from the Alexandria database"}, "ground_state": {"method": "r²SCAN", "program": "dft", "energy_above_hull_meV_per_atom": 36, "magnetic_order": "none"}, "notes_on_the_results": {"notes": ["The free electrons' plasma energy is 2.98 eV (3.4 across c and 1.8 along c). The plasmon is given for light polarised across c, where the crystal conducts best. That polarisation's ε₁ first rises through zero at 0.43 eV, but with an ε₂ of 45 that is too damped to count as a plasmon. The lowest zero that is sharp, or has little loss, is the plasmon at 12.14 eV.", "Up to 8 eV, the mean ε₂ of the transitions between bands has local peaks of 49 at 0.7 eV and 11 at 5.3 eV. For light polarised across c, the ε₂ of the transitions between bands is already over 1 at 0.3 eV, the lowest energy that is looked at, so no onset is given. A clear window, in which it stays under 1 just above the plasmon, is looked for only where the plasmon lies under 5 eV.", "At 633 nm, by axis, ε is −3.2 + 17i across c and 0.11 + 26i along c. Depending on the polarisation, it reflects 55% across c and 58% along c, a contrast of 2 points by the unrounded values.", "The absorption of a small sphere of it in water has no strong, clear peak between 0.5 and 5 eV, but rises to 52 μm² per μm³ by 5 eV. The sphere's plasmon needs ε₁ near −3.5 and a small ε₂.", "From 4.42 eV to 4.77 eV, ε₁ is negative for one polarisation and positive for another, and that is the widest of several such stretches. But to count as hyperbolic it has to be larger in size than ε₂ in both, and no such range is 0.05 eV wide. Within that stretch it comes nearest at 4.54 eV, where ε is −1.0 + 7.7i across c and 0.94 + 7.4i along c."]}, "run_times": {"this_property": ["r²SCAN single point with independent-particle optics (6 atoms, 392 k-points, 102 bands, k·p interpolation between the k-points): 53 s on 4 vCPUs (AMD EPYC)."]}}